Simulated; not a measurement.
{"formula": "CuCoV2O7", "space_group": "P1", "property": "Bader charges", "method": {"name": "r²SCAN+U (U = 2.3 eV on Co and 1 eV on V), with Bader's analysis of the density", "program": "our DFT code", "known_error": "In our tests on over 100 crystals, our DFT code's and VASP's mean charges of an element differed by 0.01 e in the median, and by about 0.3 e at most, in perchlorates, where our DFT code's match a calculation with all the electrons."}, "notes": ["Sites are numbered by element in the order of the structure's list, and are given only where an element's atoms differ by 0.05 e or more.", "A Bader charge is not an oxidation state: in a salt it's usually smaller, and in an alloy it also counts how the atoms share the space.", "Our own script averages the atoms' charges, and gives any maximum of the density on a bond between two like atoms of a non-metal or metalloid to those atoms.", "The remaining notes are on the crystal's structure and ground state.", "r²SCAN binds monovalent Cu in oxides too weakly against divalent Cu and the metal, by about 0.1 eV for each Cu atom in our test against measurement. So it makes Cu₂O unstable against CuO and Cu, though the real one is stable.", "r²SCAN+U can choose the wrong magnetic order, or give one to a crystal that really has none."], "caution": "The crystal's structure or ground state is in some doubt; see the notes after the results.", "values": {"mean_charges_e": {"Cu": 1.27, "Co": 1.51, "V": 2.31, "O": -1.06}, "charges_of_unlike_sites_e": {"O1": -1.07, "O2": -1.11, "O3": -0.99, "O4": -1.03, "O5": -1.15, "O6": -0.97, "O7": -1.09}, "mean_basin_volumes_Å3": {"Cu": 10.5, "Co": 8.9, "V": 7.1, "O": 13.9}}, "structure": {"cell": {"a": 5.022, "b": 5.298, "c": 5.286, "alpha": 104.22, "beta": 99.52, "gamma": 99.96}, "sites": [["Cu", "1a", 0, 0, 0], ["Co", "1a", 0.0049, 0.6355, 0.3668], ["V", "1a", 0.413, 0.5115, 0.9212], ["V", "1a", 0.6044, 0.0562, 0.4581], ["O", "1a", 0.174, 0.3753, 0.0809], ["O", "1a", 0.2675, 0.9126, 0.2639], ["O", "1a", 0.2646, 0.633, 0.6915], ["O", "1a", 0.5264, 0.238, 0.7579], ["O", "1a", 0.7174, 0.7529, 0.1094], ["O", "1a", 0.7494, 0.2922, 0.3407], ["O", "1a", 0.8378, 0.9043, 0.6235]], "relaxed_in": "r²SCAN+U (U = 2.3 eV on Co and 1 eV on V)", "starting_structure": "a calculated one from the Open Quantum Materials Database"}, "ground_state": {"method": "r²SCAN+U", "program": "our DFT code", "energy_above_hull_meV_per_atom": 29, "magnetic_order": "ferrimagnetic", "kind_of_order_is_decided_in_this_method": false}, "notes_on_the_results": {"notes": ["The remaining notes are on the crystal's structure and ground state.", "Started from a learned potential's guess instead, DFT relaxes the crystal into another form, with space group P1 and 12.07 Å³ per atom, which is 4 meV per atom lower.", "The magnetic order is undecided, since the lowest states are too close to rank with confidence.", "The gap depends on the order: in r²SCAN+U and on the same k-points, another state, with opposed spins and no net moment, has a gap that is 0.22 eV wider.", "The crystal has moments on Cu, which has no U, and in our tests on such compounds the gap in r²SCAN+U was typically a third of HSE06's."]}, "run_times": {"this_property": ["Our DFT code, r²SCAN+U single point with Bader charges (11 atoms, 336 k-points, spin-polarised): 89 s on 16 vCPUs (AMD EPYC)."]}}